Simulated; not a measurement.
{"formula": "La2Pd5Zn2", "space_group": "P4/mmm", "property": "plasma frequency and Fermi velocity", "method": {"name": "r²SCAN", "program": "The DFT code and BoltzTraP2 26.3.1", "known_error": "In our tests on 28 metals, its plasma frequencies missed the measured ones by 13% in the median and were mostly too high, most of all in the magnets Fe and FeSn, at 1.7 and 2.6 times the measured."}, "notes": ["BoltzTraP2 interpolated the bands from 752 irreducible k-points. The sums over the Fermi surface are at 300 K, without spin–orbit coupling. The plasma frequency is Drude's, unscreened. All electrons are taken to have one mean free path λ, which isn't calculated. Correlations that make electrons heavier are left out."], "values": {"plasma_frequency_eV": 4.34, "rms_fermi_velocity_1e5_m_per_s": 5.56, "resistivity_times_mean_free_path_1e-16_ohm_m2": 15.9, "lowest_plasma_frequency_eV": 4.33, "highest_plasma_frequency_eV": 4.35, "resistivity_times_mean_free_path_along_best_axis_1e-16_ohm_m2": 15.5, "resistivity_times_mean_free_path_along_worst_axis_1e-16_ohm_m2": 16.9}, "structure": {"cell": {"a": 4.27, "c": 9.318}, "sites": [["La", "1a", 0, 0, 0], ["La", "1b", 0, 0, 0.5], ["Pd", "1c", 0.5, 0.5, 0], ["Pd", "4i", 0, 0.5, 0.2245], ["Zn", "2h", 0.5, 0.5, 0.3655]], "relaxed_in": "r²SCAN", "starting_structure": "a calculated one from the Alexandria database"}, "ground_state": {"method": "r²SCAN", "program": "dft", "energy_above_hull_meV_per_atom": 72, "magnetic_order": "none"}, "notes_on_the_results": {"notes": ["The plasma frequency is 4.35 eV in the ab plane and 4.33 along c, with a root mean square of 4.34. On their own k-mesh, these sums have 0.44 states per eV and atom at the Fermi level.", "The resistivity times λ is 15.5 × 10⁻¹⁶ Ω m² in the ab plane and 16.9 along c, with a harmonic mean of 15.9."]}, "run_times": {"this_property": ["r²SCAN single point with band energies (9 atoms, 294 k-points, bands at 56 k-points): 31 s on 4 vCPUs (Intel Xeon).", "r²SCAN single point with band energies, 6 runs (9 atoms, 294 k-points): from 6 s (bands at 126 k-points) to 14 s (bands at 752 k-points) on 16 vCPUs (AMD EPYC), summing to 63 s.", "BoltzTraP2, band interpolation and Boltzmann transport, 4 runs (9 atoms): from 10 s (5 bands, 56 irreducible k-points) to 11 s (6 bands, 752 irreducible k-points) on 4 vCPUs (AMD EPYC), summing to 41 s.", "Together these used 22 vCPU-minutes."]}}